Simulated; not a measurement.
{"formula": "C12H19CuN5O2S", "space_group": "P-1", "property": "magnetic ground state among collinear orders", "method": {"name": "r²SCAN+rVV10", "program": "dft", "known_error": "On insulators without a U in our tests, it told rightly whether a magnet has a net moment or is an antiferromagnet in 124 of 135, missed measured ordered moments by 0.4 μB on average, and gave an order to 9 of 22 that really have none. Its competing phases and elements may have used any of our builds. Put on one zero, their energies agreed within 0.13 meV per atom in nine of ten, but about one magnetic run in fifty ended in another state."}, "notes": ["The moments are spins alone, and a site's is that within a sphere whose radius is about 0.4 of its atom's shortest bond.", "A label such as O1 counts that element's sites, in the structure's order.", "Without a U, the gap in r²SCAN+rVV10 of a compound with moments on an open d shell can be several times too narrow."], "caution": "Some of these results are doubtful; see the notes after them.", "structure": {"cell": {"a": 6.876, "b": 7.671, "c": 13.962, "alpha": 88.83, "beta": 97.04, "gamma": 100.88}, "sites": [["Cu", "2i", 0.102, 0.3895, 0.3088], ["C", "2i", 0.0048, 0.6637, 0.1654], ["C", "2i", 0.1586, 0.6447, 0.8598], ["C", "2i", 0.1912, 0.8237, 0.8158], ["C", "2i", 0.2188, 0.7513, 0.2018], ["C", "2i", 0.2302, 0.4456, 0.5044], ["C", "2i", 0.2605, 0.7853, 0.3102], ["C", "2i", 0.2528, 0.2259, 0.1348], ["C", "2i", 0.2684, 0.6188, 0.458], ["C", "2i", 0.2743, 0.4156, 0.6096], ["C", "2i", 0.2717, 0.6208, 0.9556], ["C", "2i", 0.3161, 0.9813, 0.8667], ["C", "2i", 0.3587, 0.7818, 0.5153], ["O", "2i", 0.1049, 0.1533, 0.4709], ["O", "2i", 0.1157, 0.9796, 0.68], ["N", "2i", 0.0358, 0.5232, 0.8093], ["N", "2i", 0.0987, 0.8254, 0.7296], ["N", "2i", 0.1496, 0.3163, 0.4435], ["N", "2i", 0.165, 0.1867, 0.0584], ["N", "2i", 0.224, 0.6218, 0.365], ["H", "2i", 0.0318, 0.9418, 0.6145], ["H", "2i", 0.0253, 0.3156, 0.9122], ["H", "2i", 0.0982, 0.2711, 0.8004], ["H", "2i", 0.1665, 0.8757, 0.3307], ["H", "2i", 0.2043, 0.5003, 0.6514], ["H", "2i", 0.2496, 0.8798, 0.166], ["H", "2i", 0.2636, 0.7297, 1.0032], ["H", "2i", 0.2172, 0.4945, 0.9891], ["H", "2i", 0.2191, 0.2774, 0.6265], ["H", "2i", 0.2758, 0.8881, 0.4953], ["H", "2i", 0.2353, 0.0282, 0.9211], ["H", "2i", 0.3214, 0.6706, 0.1798], ["H", "2i", 0.3619, 0.7591, 0.5926], ["H", "2i", 0.3538, 0.0878, 0.8157], ["H", "2i", 0.4158, 0.8536, 0.3283], ["H", "2i", 0.4296, 0.6286, 0.9477], ["H", "2i", 0.4343, 0.4476, 0.6336], ["H", "2i", 0.4535, 0.9482, 0.9039], ["H", "2i", 0.5126, 0.8284, 0.4999], ["S", "2i", 0.374, 0.282, 0.2418]], "relaxed_in": "r²SCAN+rVV10", "starting_structure": "a measured one from the Crystallography Open Database"}, "values": {"magnetic_order": "antiferromagnetic", "kind_of_order_is_decided_in_this_method": false, "net_moment_μB_per_formula_unit": 0.0, "site_moments_μB": {"Cu": [0.56, -0.56], "O1": [0.04, -0.04], "N1": [0.05, -0.05], "N2": [0.05, -0.05], "N3": [0.07, -0.07], "N5": [0.06, -0.06]}, "list_of_orders": [{"order": "spins opposed in all of the Cu–Cu pairs at 6.04 Å, none at 6.88 Å, none at 7.67 Å and none at 8.75 Å", "energy_meV_per_magnetic_atom": -0.4}, {"order": "spins opposed in all of the Cu–Cu pairs at 6.04 Å, all at 6.88 Å, none at 7.67 Å and none at 8.75 Å", "energy_meV_per_magnetic_atom": -0.4}, {"order": "spins opposed in all of the Cu–Cu pairs at 6.04 Å, all at 6.88 Å, none at 7.67 Å and all at 8.75 Å", "energy_meV_per_magnetic_atom": -0.4}, {"order": "the ground state's order (spins opposed in all of the Cu–Cu pairs at 6.04 Å, none at 6.88 Å, none at 7.67 Å and all at 8.75 Å)", "energy_meV_per_magnetic_atom": -0.4}, {"order": "parallel spins", "energy_meV_per_magnetic_atom": 0}]}, "ground_state": {"method": "r²SCAN+rVV10", "program": "dft", "energy_above_hull_meV_per_atom": 261}, "notes_on_the_results": {"notes": ["By their coarse meshes of k-points, the list's energies can be several meV off.", "The lowest orders that were compared lie within 1 meV per magnetic atom of each other, so in this method the crystal would order only below about 10 K, if at all, unless other pairs of spins couple more strongly.", "Its volume ends 8% smaller than in the measured structure from which it began. The calculation leaves out thermal and zero-point expansion.", "The magnetic order is undecided, since the lowest states are too close to rank with confidence. One of them has a net moment of 1.0 μB per formula unit, and the values are for another. Spins are opposed in all of the Cu–Cu pairs at 6.04 Å and in none at 6.88 Å. The spins form alternating (001) layers, 5.3 to 8.6 Å apart. With its spins parallel, the net moment is 1.00 μB per formula unit, which counts the spin outside the spheres too.", "This is the lowest state found from 17 collinear starts. The list's distances and energies, per Cu, are from rougher runs with fewer k-points, on the structure relaxed from parallel spins. With the full k-points, and relaxed only where that promised a gain, this state lies 0.4 meV per Cu below parallel spins. Relaxing this order promised next to no gain, so its structure is the one to which the parallel start relaxed. The gap depends on the order: in r²SCAN+rVV10 and on the same k-points, another state, with a net moment of 1.0 μB per formula unit, has a gap that is 0.06 eV narrower. The list leaves out further states, from −0.3 up."]}}